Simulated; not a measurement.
{"formula": "FrMnAlF6", "space_group": "Imma", "property": "magnetic ordering temperature, exchange couplings and magnons", "method": {"name": "r²SCAN+U (U = 1.7 eV on Mn) fit to collinear orders' energies, with a classical Monte Carlo", "program": "The DFT code and UppASD 6.0.2", "known_error": "On oxides and fluorides with a U it was mostly too low, and came within a quarter of the measured ordering temperature for 7 of 9 in our first test but only 1 of 11 in a second, where it gave 0.1 to 2 times the measured one, and it was far too high for a ferromagnetic iodide."}, "notes": ["These values belong to the calculated collinear order, which may well not be the real one, and another order would have others.", "The couplings are from the energies of collinear orders, with the relaxed crystal held. 14 runs were made, in cells of up to 36 atoms. The k-meshes have 24 to 45 points.", "The magnons are from linear spin-wave theory without anisotropy.", "The Curie–Weiss temperature is much rougher than an ordering temperature, and can have the wrong sign where couplings compete.", "A coupling's neighbours are the number of such pairs that an atom of its first site has, on average.", "With the same couplings, quantum spins S would have mean-field and Curie–Weiss temperatures (S + 1)/S times as large as these classical ones.", "With a U the couplings and magnons may still be too strong. Classical spins order too low, which can hide that in the temperature.", "The values leave out spin–orbit coupling.", "The remaining notes are on the crystal's structure and ground state.", "Nearly all the compounds of Fr from which the hull is built are copies of like elements' compounds, so a missing competing phase is likelier than usual.", "In our tests on five chlorides and bromides, the gap in r²SCAN with a U was up to 1.5 eV too narrow. We have tested no fluoride, whose gap may be several eV too narrow.", "r²SCAN+U can choose the wrong magnetic order, or give one to a crystal that really has none."], "caution": "Some of these results are doubtful; see the notes after them.", "values": {"neel_temperature_K": null, "mean_field_temperature_K": 26, "curie_weiss_temperature_K": -26, "model_keeps_the_order": true, "magnon_bandwidth_meV": 2.7, "fastest_magnon_speed_km_per_s": 1.5, "slowest_magnon_speed_km_per_s": 0.19, "mean_spins_with_what_they_induce_μB": {"Mn": 5.0}, "chief_couplings": [{"pair": "Mn–Mn", "distance_Å": 3.76, "neighbours": 2, "spins": "opposed", "J_meV": -3.36}, {"pair": "Mn–Mn", "distance_Å": 6.28, "neighbours": 4, "spins": "opposed", "J_meV": -0.03}, {"pair": "Mn–Mn", "distance_Å": 7.51, "neighbours": 2, "spins": "parallel", "J_meV": -0.01}]}, "structure": {"cell": {"a": 7.165, "b": 7.511, "c": 10.328}, "sites": [["Fr", "4e", 0, 0.25, 0.6152], ["Mn", "4a", 0, 0, 0], ["Al", "4c", 0.25, 0.25, 0.25], ["F", "4e", 0, 0.25, 0.2865], ["F", "4e", 0, 0.25, 0.9139], ["F", "16j", 0.2175, 0.0806, 0.1293]], "relaxed_in": "r²SCAN+U (U = 1.7 eV on Mn)", "starting_structure": "a guess, made by putting other elements into another crystal's structure, with its cell estimated from like compounds, by learned potentials and a fit to DFT's volumes"}, "ground_state": {"method": "r²SCAN+U", "program": "dft", "energy_above_hull_meV_per_atom": 0, "magnetic_order": "antiferromagnetic"}, "notes_on_the_results": {"notes": ["They are fitted to E = −Σ J e·e over pairs of unit vectors, so a positive J favours parallel spins. There are 6 couplings, out to 7.5 Å, which take in those of longer bonds. Of the couplings, 3 are too small to tell from none, and taken as none. The fit misses the energies by 0.00 meV per spin, where those energies span 6.8 meV per spin.", "All of one atom's couplings add up to: Mn +6.83 meV. In such a sum each counts as positive where it favours this order. In the model, parallel spins lie 6.8 meV per spin above this order, with the structure held.", "In the model this order is stable against every small turn, so no spiral, canting or other order lies lower.", "In a classical Monte Carlo (UppASD) it orders at 4.7 K, against 26 K in mean field. Its couplings of over a twentieth of the strongest join the spins only into chains. The Monte Carlo's figure then rests on what little holds the order together, and on the shape of the sample that was simulated, so it isn't given as a value. Whether and where the real crystal orders would also depend on quantum fluctuations and on the anisotropy, which is left out."]}, "run_times": {"this_property": ["r²SCAN+U single point, 2 runs (18 atoms, 45 k-points, spin-polarised): 69 to 85 s each on 4 vCPUs (Intel Xeon).", "r²SCAN+U single point, 12 runs (36 atoms, 24 k-points, spin-polarised): 16 to 88 s each on 16 vCPUs, summing to 10 min.", "UppASD, classical Heisenberg Monte Carlo temperature scan with the model's ground state and spin waves (2 spins and 8 couplings per cell, supercells of some thousands of spins): 18 s on 16 vCPUs (AMD EPYC).", "Together these used 3.0 vCPU-hours."]}}